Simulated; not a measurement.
{"formula": "CsAsH", "space_group": "C2/m", "property": "relaxed structure and formation energy", "method": {"name": "r²SCAN+rVV10", "program": "dft"}, "notes": ["A learned potential took the relaxation's first steps, and DFT finished it. No distortion of lower symmetry was looked for, except any that an order of spins or orbitals brings, so the crystal may be unstable against one.", "The hull is built from a list of measured and predicted phases of these elements, in the same method. Most of those were relaxed by a learned potential and then loosely by DFT, which in a few left the potential's cell as it was.", "The formation energy leaves out zero-point energy, which matters with so much hydrogen.", "The formation energy is relative to bcc Cs, grey As and H₂ molecules.", "Our list of phases has no other structure of this formula, so none was compared."], "caution": "Some of these results are doubtful; see the notes after them.", "values": {"formation_energy_eV_per_atom": -0.43, "energy_above_hull_meV_per_atom": 7, "cohesive_energy_eV_per_atom": 2.49, "band_gap_eV": 0.82, "gap_is_direct": true, "least_direct_gap_eV": 0.82, "density_g_per_cm3": 4.18, "volume_Å3_per_atom": 27.69, "magnetic_order": "none", "dimensions_of_bonding": 3, "is_polar": false, "nearest_neighbours_Å": {"As–H": 1.54, "Cs–H": 3.1}, "neighbours": {"Cs": "4 H (2 at 3.10, 1 at 3.12 and 1 at 3.70 Å), 7 As at 3.57 to 3.98 Å and 1 Cs at 3.82 Å", "As": "1 H at 1.54 Å, 1 As at 2.48 Å and 7 Cs at 3.57 to 3.98 Å", "H": "1 As at 1.54 Å and 4 Cs (2 at 3.10, 1 at 3.12 and 1 at 3.70 Å)"}, "lowest_mixture_of_other_formulas": [{"formula": "CsAsH2", "space_group": "Amm2", "share_of_atoms": 0.667, "formation_energy_eV_per_atom": -0.346, "structure_is_from": "our own calculations"}, {"formula": "CsAs", "space_group": "P2_12_12_1", "share_of_atoms": 0.333, "formation_energy_eV_per_atom": -0.621, "structure_is_by_analogy": true}], "energy_above_that_mixture_meV_per_atom": 7}, "structure": {"cell": {"a": 11.825, "b": 5.692, "c": 4.951, "beta": 94.43}, "sites": [["Cs", "4i", 0.1334, 0, 0.3062], ["As", "4i", 0.4241, 0, 0.1595], ["H", "4i", 0.331, 0, 0.923]], "relaxed_in": "r²SCAN+rVV10", "before_relaxation": {"source": "a calculated one from the Alexandria database", "space_group": "C2/m", "cell": {"a": 12.379, "b": 5.706, "c": 5.163, "beta": 90.05}, "sites": [["Cs", "4i", 0.1295, 0, 0.2828], ["As", "4i", 0.4271, 0, 0.1704], ["H", "4i", 0.3381, 0, 0.9549]]}}, "notes_on_the_results": {"notes": ["The strongest bonds, judged by their lengths, form a three-dimensional network, which would be layers without the Cs–As bonds of 3.98 Å or more.", "The CsAs in the mixture lies 23 meV per atom below a measured form, which is in space group P-62m (COD 7222736).", "No moments survive from a start with parallel spins.", "The band gap is direct, at the zone-boundary point k = (1, 0, 0). Here k is in the reciprocal axes of the conventional cell.", "At its size, the gap in r²SCAN+rVV10 is typically 20 to 40% too narrow, by our tests, and can be under half the real one."], "on_the_method": {"known_error": "On compounds with a large volume per atom in our tests, it missed measured formation enthalpies by 0.06 eV per atom and volumes by 1.7% on average. Its competing phases and elements may have used any of our builds. Put on one zero, their energies agreed within 0.13 meV per atom in nine of ten, but about one magnetic run in fifty ended in another state."}}, "run_times": {"relaxation_and_ground_state": ["The learned potential PET-MAD, first guess at the structure, which DFT may not use (6 atoms): 8 s on 4 vCPUs (AMD EPYC).", "r²SCAN+rVV10 single point, 2 runs (6 atoms): 16 s (48 k-points, spin-polarised) and 21 s (240 k-points) on 4 vCPUs.", "r²SCAN+rVV10 relaxation, 2 runs (6 atoms, 120 k-points): 3 s (2 steps) and 7 s (8 steps) on 16 vCPUs.", "r²SCAN+rVV10 single point with band energies (6 atoms, 144 k-points, bands at 229 k-points): 4 s on 16 vCPUs (AMD EPYC).", "r²SCAN+rVV10 single point with band energies (6 atoms, 144 k-points, bands at 5 k-points): 5 s on 4 vCPUs (AMD EPYC).", "Together these used 7.1 vCPU-minutes."]}}